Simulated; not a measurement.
{"property": "hyperfine couplings of a paramagnetic defect, as ESR and ENDOR would see them", "host": "4H-SiC", "formula": "SiC", "defect": "F on a site of C next to Ge on a site of Si", "symbol": "F_C–Ge_Si", "charge": 0, "spin_S": "1/2", "lies_on": "the hexagonal site of Si and the quasi-cubic site of C", "method": "Every coupling is calculated by DFT, and not measured, in the plane-wave PAW program VASP 6.6.1 (a patched build), with the tensors as in Szász, Hornos, Marsman and Gali (Phys. Rev. B 88, 075202). Each is under its method's name: the screened hybrid HSE06; DD-PBE0, an unscreened hybrid with a share of 1/ε∞ = 0.151 of exact exchange (with ε∞ from r²SCAN in our DFT code); the meta-GGA r²SCAN; or the GGA PBEsol. With less exact exchange a trapped carrier tends to spread further. The cell has 160 sites, on r²SCAN's lattice from our DFT code, with the Γ point alone, a cutoff of 400 eV and the PAW files C, F, Ge_d_GW and Si_GW. The starting structure and the spin came from an earlier search over sites, shapes and spins, in r²SCAN and HSE06 in our DFT code. HSE06 relaxed it at that spin, aiming at forces under 0.05 eV/Å. Each method was then made self-consistent at that one structure and spin, from HSE06's orbitals. To show the one k-point's error, which is probably smaller in the hybrids, PBEsol was also run on a 2×2×2 Monkhorst–Pack mesh. The contact term includes VASP's perturbative term for the core's polarisation at C and F, which VASP finds with a GGA's potential in every method. It leaves out the frozen core's polarisation at Ge and Si. The calculation is scalar-relativistic, with no spin–orbit coupling, and so has no g shift and no orbital term. It has no vibrations either. Nuclear spins, moments and abundances are from EasySpin's table, after Stone (IAEA INDC(NDS)-0658 and 0650).", "lab_check": "For nuclei other than transition-metal guests' own, the method passed its check against 73 measured couplings of 45 centres: HSE06's median error in a coupling's size was 7%, with 65 within 30%. DD-PBE0's was 7%, r²SCAN's 10% and PBEsol's 19%. HSE06's median error in 16 measured quadrupole couplings' sizes was 8%, and 58 of 71 centres had the point group of their source's model. Signs weren't checked, and many of the measured values were read from abstracts or from others' tables. Another 8 measured centres have no finished calculation.", "known_error": "In tests in HSE06 on a few centres, the largest coupling of the atom with the most spin changed by up to 7% in a cell twice as large (5 centres, in SiC, AlN, Si₃N₄ and HfO₂), by up to 3% with a higher cutoff and finer grids (9 centres), and by under 1% when relaxed further (10). In the first two of those tests, weaker couplings changed by up to 11% and 6%. All of those were at the Γ point. For five more centres in smaller cells of InGaZnO₄, In₂O₃ and ZnO, three of them at a mean-value point, the higher cutoff and finer grids changed none by over 4%. In narrower gaps the spin reaches further, and the errors are larger: for Se⁺ in Si, in PBEsol, 512 sites on a mesh changed the nearest Si's coupling by about 20%, and a weaker one by over a factor of two. Each PAW file was tested on a few small radicals or free ions, against all-electron X2C in PySCF in the same functional, with the coupling's operator by our own code. Each isotope below has VASP's error in a for the worst test with s-like spin, and for the worst with pure p or d spin, whose a comes from polarisation alone, where there was such a test. Those errors are percentages of the all-electron HSE06 value, and a positive one lies on the side away from zero. With p or d spin, much of r²SCAN's and PBEsol's difference from HSE06 in a is this error in the core's treatment, so b and the atoms' spins compare the functionals more fairly. The field gradients weren't tested in that way. Quadrupole couplings of B, Zn, Ga, Ge and In may be somewhat off. Searching 61 defects again, with three times the random moves, found a lower state at 7 of their 183 stable charges (4%).", "definitions": "Couplings are for H = S·A·I, with the state's whole spin S, and include the sign of the isotope's magnetic moment. The isotropic part a is the contact term. The axial part b is half of the dipolar principal value of largest size, so an axial tensor has a + 2b along its axis and a − b across it. At g = 2, 28.0 MHz splits a line by 1 mT. Vzz is the electric field gradient's principal value of largest size, and η is |Vxx − Vyy|/|Vzz|. In the methods other than HSE06, b and Vzz are from the principal values whose axes lie nearest to HSE06's. An atom's spin is the net spin, in electrons, of all the space that is nearer to it than to any other atom, so a vacancy's is shared among its neighbours. The parts by angular momentum are those within its PAW sphere, which misses much of a diffuse orbital and can take in some of a neighbour's. Places are in Å from the defect's middle. They and the axes are in the Cartesian frame of the primitive cell below. A small v is a vacancy.", "structure_in_HSE06": {"in_words": "One F lies 0.85 Å from a 4-fold site of C, with 1 Si at 1.65 Å. One Ge lies on a 4-fold site of Si, with 3 C at 1.95 to 2.06 Å and 1 F at 2.47 Å. Those two atoms are 2.47 Å apart.", "atoms_as_element_x_y_z_spin": ["F 0.30 -0.98 -0.68 0.02", "Ge -0.30 0.98 0.68 0.01", "Si -0.07 -0.70 -2.27 0.01", "C -0.15 1.13 2.62 0.00", "C -1.77 2.05 -0.06 0.01", "C 1.37 1.93 -0.05 0.00", "Si 1.85 -1.80 0.75 0.37", "Si -1.72 -1.39 0.70 0.01", "C -0.13 -2.49 -2.67 0.00", "C 1.44 0.25 -2.65 0.00"]}, "spin_on_all_atoms_by_element": {"HSE06": {"C": 0.27, "F": 0.02, "Ge": 0.01, "Si": 0.71}, "DD-PBE0": {"C": 0.27, "F": 0.02, "Ge": 0.01, "Si": 0.7}, "r²SCAN": {"C": 0.27, "F": 0.02, "Ge": 0.01, "Si": 0.71}, "PBEsol": {"C": 0.3, "F": 0.02, "Ge": 0.01, "Si": 0.68}, "PBEsol on the mesh": {"C": 0.3, "F": 0.02, "Ge": 0.01, "Si": 0.67}}, "isotopes": {"¹⁹F": {"I": "1/2", "γ/2π_MHz/T": 40.078, "natural_abundance_percent": 100.0, "tests_on_radicals": {"with s-like spin": {"all_electron_a_in_HSE06_MHz": 999, "VASP's_error_percent": {"HSE06": -1, "r²SCAN": 7, "PBEsol": 0}}, "with pure p spin": {"all_electron_a_in_HSE06_MHz": 153, "VASP's_error_percent": {"HSE06": 32, "r²SCAN": 205, "PBEsol": 59}}, "VASP's_error_in_b_in_HSE06_percent": 1}}, "⁷³Ge": {"I": "9/2", "γ/2π_MHz/T": -1.49, "Q_barn": -0.19, "natural_abundance_percent": 7.73, "tests_on_radicals": {"with s-like spin": {"all_electron_a_in_HSE06_MHz": -209, "VASP's_error_percent": {"HSE06": -3, "r²SCAN": -4, "PBEsol": 0}}, "with pure p spin": {"all_electron_a_in_HSE06_MHz": -60.2, "VASP's_error_percent": {"HSE06": -12, "r²SCAN": -18, "PBEsol": 1}}, "VASP's_error_in_b_in_HSE06_percent": -1}}, "²⁹Si": {"I": "1/2", "γ/2π_MHz/T": -8.465, "natural_abundance_percent": 4.6832, "tests_on_radicals": {"with s-like spin": {"all_electron_a_in_HSE06_MHz": -416, "VASP's_error_percent": {"HSE06": 1, "r²SCAN": -5, "PBEsol": 2}}, "with pure p spin": {"all_electron_a_in_HSE06_MHz": -145, "VASP's_error_percent": {"HSE06": 3, "r²SCAN": -15, "PBEsol": 8}}, "VASP's_error_in_b_in_HSE06_percent": -1}}, "¹³C": {"I": "1/2", "γ/2π_MHz/T": 10.708, "natural_abundance_percent": 1.07, "tests_on_radicals": {"with s-like spin": {"all_electron_a_in_HSE06_MHz": 288, "VASP's_error_percent": {"HSE06": 1, "r²SCAN": 9, "PBEsol": 5}}, "with pure p spin": {"all_electron_a_in_HSE06_MHz": 83.2, "VASP's_error_percent": {"HSE06": 5, "r²SCAN": 40, "PBEsol": 19}}, "VASP's_error_in_b_in_HSE06_percent": 3}}}, "about_the_shells": "No symmetry was imposed on the runs. The approximate point group has those of the crystal's operations that keep the nearby atoms within 0.07 Å (0.2 Å in a flexible network, if its bonds match), and the main spins and their couplings within 15%, in HSE06 or on a mesh if one was run. Spins and tensors are averaged over it, since the supercell and its k-point often have less symmetry than the defect. Where they split like nuclei by more than that, the group found is too low. A shell is the nuclei of one element that lie about as far from the defect's middle and whose principal values match within about 5% of the largest, by symmetry or by chance. Its values are their mean, and its place, neighbours and axis are those of one of them. Only the defect's own atoms, those with the most spin and the most strongly coupled are given, and none that lies nearly as close to the defect's image in the next cell. The values are for one frozen structure, whose spin can be gathered on fewer atoms than ESR finds. A real centre that hops or tunnels between like distortions shows their average, and one on another of the host's sites may differ.", "approximate_point_group": "C1", "shells": [{"nucleus": "¹⁹F", "count": 1, "role": "the defect's own", "place_Å": "0.30 -0.98 -0.68", "from_the_nearest_atom_with_the_most_spin_Å": 2.27, "neighbours": "1 Si at 1.65 Å", "spin_on_each_atom": {"HSE06": 0.018, "DD-PBE0": 0.017, "r²SCAN": 0.016, "PBEsol": 0.017, "PBEsol on the mesh": 0.018}, "spin_in_its_sphere_in_HSE06": {"s": 0.001, "p": 0.005}, "isotropic_a_MHz": {"HSE06": 152, "DD-PBE0": 146, "r²SCAN": 154, "PBEsol": 126, "PBEsol on the mesh": 159}, "core's_part_of_a_in_HSE06_MHz": -6.49, "axial_b_MHz": {"HSE06": 14.9, "DD-PBE0": 14.6, "r²SCAN": 14.0, "PBEsol": 14.2, "PBEsol on the mesh": 12.5}, "principal_values_in_HSE06_MHz": [181, 137, 136], "axis_of_b_in_HSE06": "0.86 -0.42 0.28"}, {"nucleus": "⁷³Ge", "count": 1, "role": "the defect's own", "caution": "Some of these results are doubtful; see the notes after them.", "place_Å": "-0.30 0.98 0.68", "from_the_nearest_atom_with_the_most_spin_Å": 3.53, "neighbours": "3 C at 1.95 to 2.06 Å", "spin_on_each_atom": {"HSE06": 0.006, "DD-PBE0": 0.007, "r²SCAN": 0.006, "PBEsol": 0.01, "PBEsol on the mesh": 0.015}, "spin_in_its_sphere_in_HSE06": {"s": 0.001, "p": 0.001, "d": 0.002}, "isotropic_a_MHz": {"HSE06": -2.93, "DD-PBE0": -3.84, "r²SCAN": -3.66, "PBEsol": -6.79, "PBEsol on the mesh": -11.6}, "axial_b_MHz": {"HSE06": -0.32, "DD-PBE0": -0.34, "r²SCAN": -0.32, "PBEsol": -0.42, "PBEsol on the mesh": -0.5}, "principal_values_in_HSE06_MHz": [-3.57, -2.65, -2.56], "axis_of_b_in_HSE06": "0.40 0.91 -0.02", "quadrupole_coupling_eQVzz/h_MHz": {"HSE06": -24.9, "DD-PBE0": -24.1, "r²SCAN": -24.9, "PBEsol": -22.1, "PBEsol on the mesh": -22.2}, "η_in_HSE06": 0.66, "notes_on_the_results": {"caution": ["Between the one k-point and the mesh, PBEsol differs by over a third in this shell's largest hyperfine coupling, so every method is rough there."]}}, {"nucleus": "²⁹Si", "count": 1, "role": "the one with the most spin in HSE06", "place_Å": "1.85 -1.81 0.75", "neighbours": "3 C at 1.83 to 1.85 Å and 1 Si at 2.65 Å", "spin_on_each_atom": {"HSE06": 0.369, "DD-PBE0": 0.354, "r²SCAN": 0.368, "PBEsol": 0.305, "PBEsol on the mesh": 0.3}, "spin_in_its_sphere_in_HSE06": {"s": 0.016, "p": 0.159, "d": 0.011}, "isotropic_a_MHz": {"HSE06": -116, "DD-PBE0": -105, "r²SCAN": -148, "PBEsol": -86.6, "PBEsol on the mesh": -86.0}, "axial_b_MHz": {"HSE06": -53.9, "DD-PBE0": -52.3, "r²SCAN": -52.7, "PBEsol": -46.0, "PBEsol on the mesh": -45.4}, "principal_values_in_HSE06_MHz": [-224, -62.4, -62.3], "axis_of_b_in_HSE06": "0.81 -0.47 0.35"}, {"nucleus": "²⁹Si", "count": 1, "place_Å": "-0.15 -0.65 3.16", "from_the_nearest_atom_with_the_most_spin_Å": 3.33, "neighbours": "4 C at 1.86 to 1.89 Å", "spin_on_each_atom": {"HSE06": 0.02, "DD-PBE0": 0.019, "r²SCAN": 0.02, "PBEsol": 0.018, "PBEsol on the mesh": 0.017}, "spin_in_its_sphere_in_HSE06": {"s": 0.005, "p": 0.01}, "isotropic_a_MHz": {"HSE06": -43.5, "DD-PBE0": -42.3, "r²SCAN": -46.4, "PBEsol": -38.6, "PBEsol on the mesh": -34.4}, "axial_b_MHz": {"HSE06": -3.59, "DD-PBE0": -3.51, "r²SCAN": -3.58, "PBEsol": -3.23, "PBEsol on the mesh": -3.03}, "principal_values_in_HSE06_MHz": [-50.7, -40.0, -39.9], "axis_of_b_in_HSE06": "0.85 -0.47 -0.25"}, {"nucleus": "¹³C", "count": 1, "place_Å": "6.04 -0.65 -0.03", "from_the_nearest_atom_with_the_most_spin_Å": 4.41, "neighbours": "4 Si at 1.87 to 1.90 Å", "spin_on_each_atom": {"HSE06": 0.018, "DD-PBE0": 0.018, "r²SCAN": 0.018, "PBEsol": 0.018, "PBEsol on the mesh": 0.019}, "spin_in_its_sphere_in_HSE06": {"s": 0.004, "p": 0.008}, "isotropic_a_MHz": {"HSE06": 30.3, "DD-PBE0": 31.0, "r²SCAN": 31.4, "PBEsol": 33.4, "PBEsol on the mesh": 40.9}, "core's_part_of_a_in_HSE06_MHz": -0.92, "axial_b_MHz": {"HSE06": 1.56, "DD-PBE0": 1.53, "r²SCAN": 1.54, "PBEsol": 1.38, "PBEsol on the mesh": 1.41}, "principal_values_in_HSE06_MHz": [33.5, 28.8, 28.7], "axis_of_b_in_HSE06": "0.81 0.44 -0.38"}, {"nucleus": "¹³C", "count": 1, "place_Å": "1.41 -3.38 -0.08", "from_the_nearest_atom_with_the_most_spin_Å": 1.83, "neighbours": "4 Si at 1.83 to 1.88 Å", "spin_on_each_atom": {"HSE06": 0.033, "DD-PBE0": 0.033, "r²SCAN": 0.032, "PBEsol": 0.033, "PBEsol on the mesh": 0.032}, "spin_in_its_sphere_in_HSE06": {"s": 0.003, "p": 0.005}, "isotropic_a_MHz": {"HSE06": 25.0, "DD-PBE0": 24.8, "r²SCAN": 29.9, "PBEsol": 23.6, "PBEsol on the mesh": 21.7}, "core's_part_of_a_in_HSE06_MHz": -0.42, "axial_b_MHz": {"HSE06": 2.54, "DD-PBE0": 2.47, "r²SCAN": 2.57, "PBEsol": 2.25, "PBEsol on the mesh": 2.16}, "principal_values_in_HSE06_MHz": [30.1, 22.5, 22.3], "axis_of_b_in_HSE06": "0.90 0.05 0.43"}, {"nucleus": "¹³C", "count": 1, "place_Å": "3.00 -0.63 -0.07", "from_the_nearest_atom_with_the_most_spin_Å": 1.83, "neighbours": "4 Si at 1.83 to 1.89 Å", "spin_on_each_atom": {"HSE06": 0.031, "DD-PBE0": 0.032, "r²SCAN": 0.03, "PBEsol": 0.032, "PBEsol on the mesh": 0.032}, "spin_in_its_sphere_in_HSE06": {"s": 0.003, "p": 0.003}, "isotropic_a_MHz": {"PBEsol on the mesh": 16.9}, "core's_part_of_a_in_HSE06_MHz": -0.1, "axial_b_MHz": {"HSE06": 2.27, "DD-PBE0": 2.2, "r²SCAN": 2.3, "PBEsol": 2.01, "PBEsol on the mesh": 2.27}, "principal_values_in_HSE06_MHz": [29.2, 22.6, 22.3], "axis_of_b_in_HSE06": "-0.34 0.84 -0.42"}, {"nucleus": "²⁹Si", "count": 1, "place_Å": "4.50 -1.56 0.60", "from_the_nearest_atom_with_the_most_spin_Å": 2.66, "neighbours": "4 C at 1.89 to 1.90 Å", "spin_on_each_atom": {"HSE06": 0.067, "DD-PBE0": 0.066, "r²SCAN": 0.066, "PBEsol": 0.062, "PBEsol on the mesh": 0.059}, "spin_in_its_sphere_in_HSE06": {"s": 0.002, "p": 0.003, "d": 0.017}, "isotropic_a_MHz": {"HSE06": -17.7, "DD-PBE0": -18.0, "r²SCAN": -15.1, "PBEsol": -19.6, "PBEsol on the mesh": -22.3}, "axial_b_MHz": {"HSE06": -1.91, "DD-PBE0": -1.99, "r²SCAN": -1.92, "PBEsol": -2.14, "PBEsol on the mesh": -1.8}, "principal_values_in_HSE06_MHz": [-21.6, -15.9, -15.8], "axis_of_b_in_HSE06": "0.62 0.66 -0.42"}], "agreement_between_methods": {"about": "Each is against HSE06. The overlap is 1 − Σ|s − s′|/Σ(|s| + |s′|) over all atoms, and is 1 where their spins are the same. The counts and the mean are over the shells above that have a principal value of 5 MHz or more in HSE06, and the mean is of the changes' sizes, in the principal value whose axis lies nearest to that of HSE06's largest.", "DD-PBE0": {"overlap_of_the_atoms'_spins": 0.98, "shells_with_the_same_sign_of_a": "7 of 7", "same_strongest_shell": true, "mean_change_in_the_largest_principal_value_percent": 2}, "r²SCAN": {"overlap_of_the_atoms'_spins": 0.98, "shells_with_the_same_sign_of_a": "7 of 7", "same_strongest_shell": true, "mean_change_in_the_largest_principal_value_percent": 10}, "PBEsol": {"overlap_of_the_atoms'_spins": 0.92, "shells_with_the_same_sign_of_a": "7 of 7", "same_strongest_shell": true, "mean_change_in_the_largest_principal_value_percent": 10}}, "host_crystal": {"space_group": "P6_3mc", "primitive_cell_Å": ["3.0779 0.0000 0.0000", "-1.5390 2.6655 0.0000", "0.0000 0.0000 10.0772"], "supercell_matrix": [[0, 4, 0], [2, -1, -1], [-5, -2, 0]], "nearest_image_Å": 12.3}, "run_times": ["a rough start in PBEsol or PBEsol+U, an HSE06 relaxation, and the couplings in HSE06 and then in the three other methods, and in PBEsol on a mesh, in VASP (160 atoms): 3,103 s on 16 vCPUs (Intel Xeon)."]}